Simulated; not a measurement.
{"fragment": "Ti(HBr)(NH)", "formula": "TiH2NBr", "face": "TiN(100)", "about": "Part of a network of reactions for the thermal atomic layer deposition of TiN on itself. The slab was cut from the crystal at rev-vdW-DF2's lattice (a = 4.230 Å), and is 6.4 Å thick, with its lowest 50% of atoms held and N and Ti outermost. In rev-vdW-DF2 it had the lowest surface energy of 6 endings with the film's own formula, of 6 low-index faces that aren't polar, each in its smallest cell. In rev-vdW-DF2's tests of this slab with Cl, CO and an adatom, a finer k-mesh than the energies' moved an energy of adsorption by up to 0.03 eV (1.4%), a wider cell (where the site was the same) by 0.010 eV (0.5%), and more held layers by 0.12 eV (6.2%), where the percentages are of those energies' mean size. Its low work function can bring the program's warning of density in the vacuum, but 7.5 Å more vacuum moved the energies of NH₃, NH₂ and Br by under 0.001 eV (0.1% of their binding). Vibrations are taken on a rigid slab, so by the reduced mass the stretch of a bond to one of its N, other than H's, can be a quarter or more too low.", "method": "Plane-wave PAW DFT. rev-vdW-DF2 made the structures and vibrations, from starts that learned potentials proposed, and r²SCAN+rVV10, optB88-vdW and RPBE are single points on those structures. optB88-vdW is close kin to rev-vdW-DF2, so their agreement shows little, and RPBE has no dispersion, so it binds large fragments too weakly. A star marks what is adsorbed. Each fragment is alone in its cell on a clean face, where a film that grows is crowded and rough. Energies are electronic, with no zero-point energy unless they say so. The slab is Ti48N48, with its lowest 48 atoms held, in a cell of 1.07 nm² by 25 Å, with a dipole correction. Its k-mesh is 2×2 shifted for structures and 3×3 for energies, which are extrapolated from a Gaussian smearing of 0.2 eV. Each energy had a search for lower electronic states. rev-vdW-DF2's also tested for a magnet, and the other methods have spin only where it found one. Free molecules and solids were relaxed in rev-vdW-DF2 too, in cells and meshes of their own, and each method has one cutoff for them and the slab. Atoms count as bonded within 1.22 times the sum of their covalent radii plus 0.1 Å, and hollows of different stacking aren't told apart. Wavenumbers are with the slab held still, so by the reduced mass the stretch of a bond to one of its atoms is too low, by up to about half where that atom is much the lighter.", "search": "The learned potential PET-MAD relaxed 112 starts, which were made by docking it at random sites. It then tried 64 changes to the lowest. Another learned potential relaxed 144 more starts. DFT relaxed 3 of the proposed structures.", "known_errors": ["Against 9 binding energies of H, O and small molecules on Ru, Rh and Ir, derived from measurements, the mean absolute error was 0.33 eV (29% of the mean size) in rev-vdW-DF2, 0.49 (43%) in r²SCAN+rVV10, 0.33 (29%) in optB88-vdW and 0.29 (25%) in RPBE. In rev-vdW-DF2, all of them were too strong. RPBE's error is mostly that of NH₃ and two alkanes, which it binds too weakly or not at all. In rev-vdW-DF2, 7 differences between them of over 0.2 eV (0.61 on average) were 25% off, and 100% had the right sign. So rev-vdW-DF2 missed our pass mark (0.2 eV and 25%, with differences under 50% off and 85% right in sign). Trends between faces are barely tested. No measured case had a halogen, a precursor or a large ligand, or was on Mo or a compound.", "In all 26 whole reactions that were checked against tabulated enthalpies (of metal halides, carbonyls and RuO₄), all four methods put the way from the gaseous precursor to the film too far uphill, by a mean 1.6 to 1.9 eV a molecule (47% to 57% of the mean size). Their spread doesn't show this error, and how it's shared among the steps is unknown.", "A random 75 early fragments were searched again, about three times as hard and from another seed. In rev-vdW-DF2 that found a state over 0.1 eV lower (3% of a mean formation energy) in 6 of them, by at most 0.8 eV. The larger ones among them had had about 50 to 65 starts on PET-MAD, where later ones have 112."], "first_starts_that_became_something_else_on_PET-MAD": {"Ti(NH)Br* + H*": 72, "Ti(NH2)Br*": 6, "TiH(NH)Br*": 6}, "formation_energy_eV": {"reaction": "Ti(solid) + HBr(g) + NH3(g) → Ti(HBr)(NH)* + H2(g)", "rev-vdW-DF2": -0.02, "r²SCAN+rVV10": -0.04, "optB88-vdW": -0.23, "RPBE": 0.85, "range": "1.08 eV, 379% of their mean size (0.21 eV without RPBE)", "signs": "differ, but only by RPBE's"}, "in_rev-vdW-DF2": {"bonded": "Ti to 1 N and 4 Ti; N to 1 Ti", "bonds_to_the_slab_Å": {"Ti1–N(s)": [1.94], "Ti1–Ti(s)": [2.83, 2.93, 3.12, 3.15], "N4–Ti(s)": [2.06]}, "own_bonds_Å": {"Ti1–Br2": 2.52, "Br2–H3": 1.6, "Ti1–N4": 1.81, "N4–H5": 1.02}, "bader_charge_e": -0.04, "bader_charges_e": {"Ti1": 1.28, "Br2": -0.33, "H3": -0.03, "N4": -1.32, "H5": 0.36}, "work_function_eV": {"clean": 3.17, "with_it": 3.32}, "d_band_centre_of_the_bonded_atoms_when_clean_eV": 0.79, "largest_move_of_a_slab_atom_Å": 0.21, "wavenumbers_cm-1": "15 38 76 136 169 200 290 306 333 385 427 506 734 1314 3430", "poses_and_their_eV_above_it_on_the_structures_mesh": [["Ti to 1 N and 4 Ti; N to 1 Ti", 0.0], ["Ti to 1 N and 4 Ti; N to 1 Ti", 0.03]], "structure_Å": "Ti1 0.00 0.00 1.99; Br2 -1.95 0.86 3.32; H3 -1.58 1.53 4.73; N4 0.45 -1.75 2.09; H5 0.40 -2.53 2.74; Ti(s) -0.34 2.30 -0.14; Ti(s) 2.24 0.59 -0.10; Ti(s) -2.07 -0.28 -0.07; Ti(s) 0.52 -1.99 0.04; N(s) 0.09 0.16 0.06"}, "run_times": ["a search for a fragment's poses with the learned potential PET-MAD (101 atoms): 411 s on 16 vCPUs (AMD EPYC).", "relaxations with a learned potential, and not DFT (101 atoms): 28 s on one shared H100.", "rev-vdW-DF2 relaxation of a slab, 4 runs (96 to 101 atoms): 72 to 288 s each on 16 vCPUs (AMD EPYC, Intel Xeon).", "rev-vdW-DF2 single point on a slab, with a search for lower electronic states, 3 runs (96 to 101 atoms): 53 to 816 s each on 16 vCPUs (AMD EPYC, Intel Xeon).", "r²SCAN+rVV10 single point on a slab, with a search for lower electronic states, 2 runs (96 to 101 atoms): 141 to 270 s each on 16 vCPUs (AMD EPYC, Intel Xeon).", "optB88-vdW single point on a slab, with a search for lower electronic states, 2 runs (96 to 101 atoms): 53 to 127 s each on 16 vCPUs (AMD EPYC).", "RPBE single point on a slab, with a search for lower electronic states, 2 runs (96 to 101 atoms): 125 to 370 s each on 16 vCPUs (Intel Xeon).", "rev-vdW-DF2 force constants of an adsorbate by finite differences in the DFT code (101 atoms): 1,358 s on 16 vCPUs (Intel Xeon)."]}